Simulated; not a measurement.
{"formula": "Tl3NiMn2Cl9", "space_group": "P-3m1", "property": "relaxed structure and formation energy", "method": {"name": "r²SCAN+U (U = 2.4 eV on Ni and 1.7 eV on Mn)", "program": "our DFT code", "known_error": "On oxides and halides with a U in our tests, it missed measured formation enthalpies by 0.03 eV per atom and volumes by 1% on average. Its competing phases and elements may have used any of our builds. Put on one zero, their energies agreed within 0.13 meV per atom in nine of ten, but about one magnetic run in fifty ended in another state."}, "notes": ["A learned potential took the relaxation's first steps, and DFT finished it. No distortion of lower symmetry was looked for, except any that an order of spins or orbitals brings, so the crystal may be unstable against one.", "The values with spin–orbit coupling rest on a further run, with no atom moved and the spins started along c. All the others leave it out. In our tests on six compounds, our DFT code and VASP differed by 0.01 eV per atom on average in the coupling's effect on the formation energy.", "The hull is built from a list of measured and predicted phases of these elements, in the same method. Most of those were relaxed by a learned potential and then loosely by DFT, which in a few left the potential's cell as it was.", "The energies of the metals with a U, and of O₂, F₂ and Cl₂, each have a shift that is fitted to measured formation enthalpies.", "A label such as Tl1 counts that element's sites, in the structure's order.", "The formation energy is relative to hcp Tl, Ni's fitted energy, Mn's fitted energy and Cl₂'s fitted energy.", "Our list of phases has no other structure of this formula, so none was compared.", "Its gap is called direct or indirect in the zone of the magnetic cell, which is twice as large as the crystal's primitive cell and folds its bands.", "In our tests on five chlorides and bromides, the gap in r²SCAN with a U was up to 1.5 eV too narrow.", "r²SCAN+U can choose the wrong magnetic order, or give one to a crystal that really has none."], "values": {"formation_energy_eV_per_atom": -1.338, "energy_above_hull_meV_per_atom": 20, "band_gap_eV": 2.8, "gap_is_direct": true, "least_direct_gap_eV": 2.8, "density_g_per_cm3": 4.99, "volume_Å3_per_atom": 24.42, "magnetic_order": "antiferromagnetic", "kind_of_order_is_decided_in_this_method": true, "net_moment_μB_per_formula_unit": 0.0, "formation_energy_with_spin_orbit_eV_per_atom": -1.299, "band_gap_with_spin_orbit_eV": 2.78, "dimensions_of_bonding": 3, "is_polar": false, "nearest_neighbours_Å": {"Ni–Cl": 2.42, "Mn–Cl": 2.5, "Tl–Cl": 3.48}, "neighbours": {"Tl1": "12 Cl (6 at 3.51 and 6 at 3.52 Å) [TlCl₁₂ cuboctahedron]", "Tl2": "12 Cl (3 at 3.48, 6 at 3.51 and 3 at 3.54 Å) [TlCl₁₂ cuboctahedron]", "Ni": "6 Cl at 2.42 Å [NiCl₆ octahedron]", "Mn": "6 Cl (3 at 2.50 and 3 at 2.52 Å) [MnCl₆ octahedron]", "Cl1": "2 Mn at 2.50 Å (180° apart) and 4 Tl (2 at 3.51 and 2 at 3.54 Å)", "Cl2": "1 Ni at 2.42 Å, 1 Mn at 2.52 Å (Ni–Cl–Mn 180°) and 4 Tl (1 at 3.48, 2 at 3.51 and 1 at 3.52 Å)"}, "lowest_mixture_of_other_formulas": [{"formula": "TlMnCl3", "space_group": "Pnma", "share_of_atoms": 0.667, "formation_energy_eV_per_atom": -1.484, "structure_is_from": "the Materials Project"}, {"formula": "TlNiCl3", "space_group": "P6_3/mmc", "share_of_atoms": 0.333, "formation_energy_eV_per_atom": -1.107, "structure_is_from": "the Materials Project"}], "energy_above_that_mixture_meV_per_atom": 20}, "structure": {"cell": {"a": 7.014, "c": 8.596}, "sites": [["Tl", "1a", 0, 0, 0], ["Tl", "2d", "1/3", "2/3", 0.3371], ["Ni", "1b", 0, 0, 0.5], ["Mn", "2d", "1/3", "2/3", 0.8285], ["Cl", "3e", 0.5, 0, 0], ["Cl", "6i", 0.163, 0.837, 0.6619]], "relaxed_in": "r²SCAN+U (U = 2.4 eV on Ni and 1.7 eV on Mn)", "before_relaxation": {"source": "a calculated one from the Alexandria database", "space_group": "P-3m1", "cell": {"a": 7.045, "c": 8.634}, "sites": [["Tl", "1a", 0, 0, 0], ["Tl", "2d", "1/3", "2/3", 0.3422], ["Ni", "1b", 0, 0, 0.5], ["Mn", "2d", "1/3", "2/3", 0.8286], ["Cl", "3e", 0.5, 0, 0], ["Cl", "6i", 0.164, 0.836, 0.6631]]}}, "notes_on_the_results": {"notes": ["Through its 12 Cl, Tl1 shares faces with 6 Tl, 2 Ni and 6 Mn, and corners with 12 Tl. Through its 12 Cl, Tl2 shares faces with 6 Tl, 3 Ni and 5 Mn, and corners with 12 Tl. Through its 6 Cl, Ni shares faces with 8 Tl, and corners with 6 Mn. Through its 6 Cl, Mn shares faces with 8 Tl, and corners with 3 Ni and 3 Mn (Mn–Cl–Mn 180°).", "Occupations of the d shells' natural orbitals, out of 1 for each spin, with U = 1.7 eV on Mn and 2.4 eV on Ni: Ni, majority 1.00 × 5 and minority 1.00 × 3, 0.18 × 2; Mn, majority 1.00 × 3, 0.99 × 2 and minority 0.10 × 2, 0.03 × 3."]}, "run_times": {"relaxation_and_ground_state": ["The learned potential PET-OMat, first guess at the structure, which DFT may not use (15 atoms): 9 s on 4 vCPUs (AMD EPYC).", "Our DFT code, r²SCAN+U single point, 9 runs (spin-polarised): from 19 s to 35 s (both of those: 30 atoms, 9 k-points, light settings) on 4 vCPUs (Intel Xeon), summing to 3.8 min.", "Our DFT code, r²SCAN+U single point, 4 runs (30 atoms, spin-polarised, light settings): from 9 s (18 k-points) to 21 s (24 k-points) on 16 vCPUs (Intel Xeon), summing to 57 s.", "Our DFT code, r²SCAN+U relaxation, 4 runs (spin-polarised): from 12 s (15 atoms, 36 k-points, 7 steps) to 32 s (30 atoms, 36 k-points, 5 steps) on 16 vCPUs (Intel Xeon), summing to 89 s.", "Our DFT code, r²SCAN+U single point with band energies, 3 runs (30 atoms, spin-polarised): from 16 s (9 k-points, bands at 9 k-points) to 47 s (81 k-points, bands at 16 k-points) on 16 vCPUs (Intel Xeon), summing to 1.8 min.", "Our DFT code, r²SCAN+U+SOC single point with band energies (30 atoms, 9 k-points, bands at 9 k-points): 52 s on 16 vCPUs (Intel Xeon).", "Together these used 96 vCPU-minutes."]}}